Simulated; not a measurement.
{"formula": "CaAgAlF6", "space_group": "P-31c", "property": "band gap", "method": {"name": "HSE06, without phonons or spin–orbit coupling, but for the values that name the coupling", "program": "dft", "known_error": "In our tests on ten ionic halides to which it gave 4 to 6 eV, HSE06 was 1.1 to 2.6 eV narrower than the measured band gap."}, "values": {"band_gap_eV": 5.14, "gap_type": "direct", "valence_top_at": "Γ", "conduction_bottom_at": "Γ", "least_direct_gap_eV": 5.14, "band_gap_with_spin_orbit_eV": 5.04}, "structure": {"cell": {"a": 5.589, "c": 9.226}, "sites": [["Ag", "2b", 0, 0, 0], ["Ca", "2c", "1/3", "2/3", 0.25], ["Al", "2d", "2/3", "1/3", 0.25], ["F", "12i", 0.0593, 0.4028, 0.6401]], "relaxed_in": "r²SCAN", "starting_structure": "a calculated one from the Alexandria database"}, "ground_state": {"method": "r²SCAN", "program": "dft", "energy_above_hull_meV_per_atom": 61, "band_gap_eV": 3.55, "magnetic_order": "none"}, "notes_on_the_results": {"notes": ["The valence bands are as high at M, to within 0.01 eV.", "The gap with spin–orbit coupling is HSE06's, less the 0.10 eV that the coupling takes from the gap in r²SCAN on this structure."]}, "run_times": {"this_property": ["HSE06 single point with band energies (18 atoms, 32 k-points, bands at 2 k-points): 21 s on 16 vCPUs (AMD EPYC).", "r²SCAN+SOC single point with band energies (18 atoms, 48 k-points, with a search for the band edges over many further k-points): 15 s on 16 vCPUs (AMD EPYC).", "Together these used 9.6 vCPU-minutes.", "Of these, the runs added for a study of the band edges with spin–orbit coupling (methods run: r²SCAN+SOC) used 4.0 vCPU-minutes.", "A calculation may also rest on runs that weren't added for it."]}}